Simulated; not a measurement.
{"defect": "P in place of Si", "passivant": "H", "place": "5.8 Å into the 4H-SiC from interface 1, the Si face, (0001), of 4H-SiC under SiO₂", "stack": "SiO₂ on the polar faces of 4H-SiC", "series": ["H beside P on the Si site of 4H-SiC in a stack of SiO₂ on the polar faces of 4H-SiC, by its depth at interface 1, the Si face, (0001), of 4H-SiC under SiO₂"], "model": "The clean cell has 282 atoms and is 11.1 × 11.1 Å in the plane. It repeats 15 Å of 4H-SiC and 11 Å of amorphous SiO₂, with no vacuum. In the plane the 4H-SiC has r²SCAN's lattice constant (a = 3.078 Å). The film is one small, fully bonded network of about 2.2 g/cm³, which stands in for the glass. Interface 1 has 11 Si–O bonds to the film, with one C adatom on three Si. Interface 2 has eight C–Si and three C–O bonds to the film. The cell is one of 48 networks that were annealed by switching bonds under a model of springs, with eight H atoms on chosen sorts of site. The learned potential PET-MAD relaxed the lowest, and r²SCAN chose among eight for a low energy, a clean gap, a small field in the channel and a usual density. The cell was aged until 47 anneals and pushes with PET-MAD proposed nothing that r²SCAN put 0.01 eV lower. r²SCAN then relaxed its atoms and its period. A real interface has many local structures, and this is only one.", "method": "Plane-wave PAW DFT in our DFT code, with waves that fade out about a cutoff of 510 eV and end at 561, the one k-point (¼, ¼, ¼) and 0.01 eV of Gaussian smearing. The meta-GGA r²SCAN and the screened hybrid HSE06 each relaxed all the atoms, at a fixed lattice. The learned potential PET-MAD, which knows no charge, relaxed 50 starts of the bare defect and 76 with the passivant, and proposed their forms. Rough neutral single points, and then the relaxed states' orbitals, suggested which charges could be stable with the Fermi level between about -0.3 and 3.4 eV on HSE06's scale below. No charge past ±4 was tried, nor past ±2 in a cell that differs from the clean one only by an O atom or an added H. r²SCAN relaxed the likeliest forms, and any that were built by rule, with the charge +3, +2, +1, 0 or −1 when bare and +2, +1 or 0 with the passivant. In each charge that the bare defect or the passivated one held, it also relaxed any new form among the lowest two that another learned potential found from those forms and 32 or more distortions. For the bare and the passivated defect that search had two rounds, whose starts and forms are counted together, repeats included. The second had more and other distortions, and handed up to twice as many forms to r²SCAN. HSE06 relaxed the lowest of them, and further starts. Each charge's lowest state was then solved again with a free spin and a search for lower electronic states. A charge counts only if it stays at the defect, and its periodic images are removed by this study's own solution of Komsa and Pasquarello's model for layered dielectrics. The single points are only of the charges that HSE06 holds. So small a cell can't show a shallow level. A layer's band edges are calculated apart, in the same functional on a k-mesh, and lined up by the potential at its inner atoms. They are the bulk material's, and lack a thin layer's confinement, though a monolayer's are those of the lone sheet. A crystal's have r²SCAN's shift from spin–orbit coupling, which nothing else has, and a glass's lie in the tails of its bands. No energy has vibrations or temperature.", "known_errors": "Against 10 measured activation energies of H₂'s reaction with dangling bonds and of the H's loss, with zero-point terms, HSE06 was 0.35 eV off on average (16% of their size). That missed our marks, but beat predicting no change between like cases. The others' mean misses were: HISS 0.36 eV (17%), r²SCAN 0.39 eV (18%). At the Si and Ge of a channel, its barriers counted from H₂ in the gas were on average 0.33 eV too low (21%), and its energies to free an H atom 0.48 eV too high (18%). Some of the measured barriers count from H₂ dissolved in the oxide, which could move that first error by 0.1 eV (6%) either way. Those are all in Si, SiGe, SiC or SiO₂, and no other material's, passivant's or step's energy was checked. r²SCAN's anharmonic X–H stretches were on average 2.6% from 12 measured ones, some of them on free surfaces. That failed our check, as it did no better between like cases than predicting no change. Against 10 measured levels of dangling bonds at Si and SiC under SiO₂, HSE06 was 0.58 eV off on average (28% of the gap). That failed our check, as it did no better between like cases than predicting no change. On Si its +1/0 levels were on average 0.31 eV too low (28%), and its 0/−1 levels 0.13 eV too high (12%). On SiC those of a C adatom over a second-layer C, which may not be the measured centre, were 2.01 eV too high (62%). On the hollow site, which was tried afterwards, its +1/0 level was 0.43 eV too low (13%), and its 0/−1 level 0.92 eV too high (28%). Against 46 measured levels of main-group defects in bulk crystals, placed in the middle of such stacks' channels, HSE06 gave a value for 43, and was 0.13 eV off on average (7% of the gap). That missed our marks, but beat predicting no change between like cases. Against 24 measured levels of transition metals placed likewise, HSE06 was 0.18 eV off on average (13% of the gap). That passed our check. Against 9 measured levels in insulators, which are less surely assigned, HSE06 gave a value for 7, and was 0.54 eV off on average (8% of the insulator's calculated gap), mostly too low. That missed our marks, but beat predicting no change between like cases. Against 36 measured valence offsets at insulators, HSE06 was 0.73 eV off on average (36% of their size), mostly too low. That missed our marks, but beat predicting no change between like cases. HSE06's isotropic hyperfine couplings were a median of 22% from 9 measured ones. That missed our marks, but beat predicting no change between like cases. This stack's HSE06 barrier for holes from 4H-SiC into amorphous SiO₂, at its (0001) face, is 0.64 eV (23%) under the median of 4 laboratories' measurements, which span 1.1 eV. This stack's HSE06 barrier for electrons from the valence edge of 4H-SiC into amorphous SiO₂, at its (0001) face, is 0.72 eV (12%) under one laboratory's measurement. A 4×4 k-mesh moved r²SCAN's formation energies of seven defects by up to 0.03 eV (about 1%) in a stack on Si that is 12 Å wide, and a Si vacancy's by 0.18 eV (about 5%) in one of 11 Å. The search for forms had one round unless the method says two, and it can miss a lower one, above all in a glass. After one round, a harder search put some charge over 0.1 eV lower in r²SCAN in 18 of 70 random defects, by 0.55 eV on average (19% of those formation energies) and up to 1.3. After two, a third round did so in 8 of 50 others, by 0.47 eV on average (23% of those formation energies) and up to 1.0. A state with fewer than two unpaired electrons had our DFT code's light search for lower electronic states, and its standard one lowered none of 180 such states. In 139 defects, VASP's r²SCAN levels on the same structures differed by 0.02 eV on average (0.8% of the first layer's HSE06 gap). In 73 cases drawn at random, a wider search from another seed found a passivated form over 0.1 eV lower in r²SCAN for 21, by up to 3.44 eV (74% of its binding energy). In 69 cases, VASP's r²SCAN binding energy on the same structures differed by 0.03 eV on average (0.5%).", "notes": ["In HSE06's charge +2 and 0 the passivant isn't bonded to P283, as it is in the rest. A level between the two sorts moves the passivant, which may have a barrier.", "The lone interstitial: In HSE06's charge +1 it brings the new bonds Si87–H283 and C102–H283. In HSE06's charge −1 it brings the new bonds Si76–H283, Si81–H283, Si87–H283 and Si116–H283.", "Bare: None of the other charges that were tried gave HSE06 a deep level in that range. This cell can't show a shallow level."], "conventions": "Edges, levels and orbitals count from each functional's own valence edge of 4H-SiC, where that layer comes nearest to the bare defect, though a lone interstitial inside that layer counts from the edge at its own place. A built-in field makes that edge vary with depth, which moves any energy that changes the charge. A binding energy is what it takes to remove the passivant, and a reaction energy is negative where passivation gives energy off. An energy at an edge or at mid-gap has the Fermi level there in 4H-SiC, and each defect in its lowest held charge. Atoms keep their numbers in the clean stack, added ones follow those, and z runs across the layers. Each near atom is at its periodic image nearest the defect, so a bond may cross the cell's edge. An IAO charge is an atom's charge in our DFT code's intrinsic atomic orbitals.", "band_edges_eV": {"HSE06": {"4H-SiC": {"valence": 0.0, "conduction": 3.13}, "amorphous SiO₂": {"valence": -2.09, "conduction": 5.38}}, "HISS": {"4H-SiC": {"valence": 0.0, "conduction": 3.67}, "amorphous SiO₂": {"valence": -2.47, "conduction": 6.08}}, "TASK": {"4H-SiC": {"valence": 0.0, "conduction": 2.96}, "amorphous SiO₂": {"valence": -1.92, "conduction": 6.58}}, "r²SCAN": {"4H-SiC": {"valence": 0.0, "conduction": 2.6}, "amorphous SiO₂": {"valence": -1.68, "conduction": 4.68}}, "G₀W₀ from HSE06, in the bulk crystal, on HSE06's scale, with no like correction to the defect's levels": {"known_error": "G₀W₀'s edges aren't shown to be better than the hybrids'. It has no vertex terms or vibrations, its gap of Si is 1.41 eV, or 26% over the 1.12 measured at room temperature, and a start from r²SCAN made seven crystals' gaps 6 to 15% narrower.", "4H-SiC": {"valence": -0.68, "conduction": 3.01}}}, "binding_energy_eV": {"against a free H atom": {"with both in charge +1": {"HSE06": -0.79, "HISS": -0.85, "r²SCAN": -0.61}, "at mid-gap": {"HSE06": 0.09, "HISS": -0.07, "r²SCAN": 0.28}, "at the conduction edge": {"HSE06": 1.66, "HISS": 1.77, "r²SCAN": 1.58}}, "against interstitial H, as found at one place 7.0 Å into the 4H-SiC": {"at the valence edge, where HSE06 gives that the charge +1": {"HSE06": -0.4}, "at mid-gap, where HSE06 gives that the charge +1": {"HSE06": -0.02, "r²SCAN": 0.24}, "at the conduction edge, where HSE06 gives that the charge −1": {"HSE06": 0.44, "r²SCAN": 0.42}}}, "reaction_energy_at_mid-gap_eV": {"exchanging atoms with H₂ molecules": {"HSE06": 2.18, "HISS": 2.33, "r²SCAN": 2.06}}, "effect on the gap of 4H-SiC": {"bare, it has the charge +1 across the gap, as a fixed charge or an ionised donor; with the passivant, it has a deep level in the gap": ["HSE06", "HISS", "TASK", "r²SCAN"]}, "lowest_held_charges_as_the_Fermi_level_rises_through_that_gap": {"bare": {"HSE06": ["+1"], "HISS": ["+1"], "TASK": ["+1"], "r²SCAN": ["+1"]}, "passivated": {"HSE06": ["+2", "0"], "HISS": ["+2", "0"], "TASK": ["+2", "0"], "r²SCAN": ["+2", "0"]}}, "charge_transition_levels_eV": {"bare": "No deep level was found.", "passivated": {"+2/+1, which are never the lowest together in HSE06": {"HSE06": 2.06, "HISS": 2.38, "TASK": 1.86, "r²SCAN": 1.58}, "+2/0": {"HSE06": 1.38, "HISS": 1.72, "TASK": 1.11, "r²SCAN": 1.0}, "+1/0, which are never the lowest together in HSE06": {"HSE06": 0.69, "HISS": 1.06, "TASK": 0.37, "r²SCAN": 0.42}}}, "agreement_of_the_functionals": {"spread_of_the_binding_energy_at_mid-gap": "0.35 eV, where HSE06's binding energy is 0.09 eV", "all_give_the_reaction_with_the_elements_one_sign": true}, "bare_at_mid-gap_in_HSE06": [{"charge": "+1", "net_spin_moment_mu_B": 0, "atoms": [{"atom": "P283", "bonds_angstrom": {"C134": 1.781, "C103": 1.81, "C93": 1.811, "C100": 1.83}, "bond_angles_degrees": [107.7, 108.2, 108.5, 110.2, 110.2, 111.9], "iao_charge": 1.28}], "new_bonds_angstrom": {"C93–P283": 1.81, "C100–P283": 1.83, "C103–P283": 1.81, "C134–P283": 1.78}, "largest_move_of_a_host_atom_angstrom": {"within 5 Å": 0.07, "beyond": 0.03}, "included_correction_for_periodic_images_eV": 0.08}], "passivated_in_HSE06": [{"charge": "+2", "net_spin_moment_mu_B": 0, "atoms": [{"atom": "P283", "bonds_angstrom": {"C134": 1.769, "C93": 1.798, "C103": 1.809, "C100": 1.827}, "bond_angles_degrees": [102.4, 109.6, 110.2, 110.2, 111.0, 113.2], "iao_charge": 1.29}, {"atom": "H284", "bonds_angstrom": {"C93": 1.076, "Si78": 1.809}, "bond_angles_degrees": [167.2], "iao_charge": 0.13}, {"atom": "Si78", "bonds_angstrom": {"H284": 1.809, "C74": 1.823, "C66": 1.827, "C73": 1.827, "C33": 2.211}, "iao_charge": 1.16, "iao_charge_in_the_clean_stack": 1.07}, {"atom": "C93", "bonds_angstrom": {"H284": 1.076, "P283": 1.798, "Si109": 1.905, "Si108": 1.911}, "bond_angles_degrees": [97.6, 106.5, 109.0, 111.8, 114.3, 115.8], "iao_charge": -0.88, "iao_charge_in_the_clean_stack": -1.06}], "new_bonds_angstrom": {"C33–Si78": 2.21, "Si78–H284": 1.81, "C93–P283": 1.8, "C93–H284": 1.08, "C100–P283": 1.83, "C103–P283": 1.81, "C134–P283": 1.77}, "broken_bonds_angstrom": {"Si78–C93": 2.87}, "largest_move_of_a_host_atom_angstrom": {"within 5 Å": 0.77, "beyond": 0.08}, "included_correction_for_periodic_images_eV": 0.24}, {"charge": "+1", "net_spin_moment_mu_B": 1, "atoms": [{"atom": "P283", "bonds_angstrom": {"H284": 1.724, "C134": 1.738, "C93": 1.757, "C100": 1.778}, "bond_angles_degrees": [90.0, 91.4, 94.7, 117.5, 119.2, 122.9], "iao_charge": 1.0}, {"atom": "H284", "bonds_angstrom": {"C103": 1.09, "P283": 1.724}, "bond_angles_degrees": [176.8], "iao_charge": 0.12}], "new_bonds_angstrom": {"C93–P283": 1.76, "C100–P283": 1.78, "C103–H284": 1.09, "C134–P283": 1.74, "P283–H284": 1.72}, "largest_move_of_a_host_atom_angstrom": {"within 5 Å": 0.29, "beyond": 0.04}, "hirshfeld_spins": {"P283": 0.36, "C103": 0.06}, "hyperfine_couplings_MHz": [{"atom": "P283", "isotope": "P-31", "isotropic": 378.7, "principal_values": [166.8, 167.8, 801.7]}, {"atom": "C103", "isotope": "C-13", "isotropic": 38.6, "principal_values": [30.4, 30.4, 55.0]}, {"atom": "Si118", "isotope": "Si-29", "isotropic": -37.5, "principal_values": [-40.8, -36.2, -35.6]}, {"atom": "Si108", "isotope": "Si-29", "isotropic": -37.4, "principal_values": [-40.3, -36.4, -35.4]}], "localised_orbitals": [{"eV": 0.46, "spin": "up", "filling": 1.0, "share_on_the_near_atoms": 0.76, "largest_shares": {"P283": 0.29, "C93": 0.07, "C100": 0.06, "C134": 0.06}}, {"eV": 1.94, "spin": "down", "filling": 0.0, "share_on_the_near_atoms": 0.76, "largest_shares": {"P283": 0.29, "H284": 0.07, "C93": 0.06, "C103": 0.05}}], "included_correction_for_periodic_images_eV": 0.07}, {"charge": "0", "net_spin_moment_mu_B": 0, "atoms": [{"atom": "P283", "bonds_angstrom": {"C93": 1.778, "C134": 1.782, "C103": 1.815, "C100": 1.827}, "bond_angles_degrees": [107.7, 108.2, 108.2, 109.6, 110.1, 112.9], "iao_charge": 1.29}, {"atom": "H284", "bonds_angstrom": {"Si109": 1.754, "Si78": 1.799}, "bond_angles_degrees": [113.0], "iao_charge": -0.31}], "new_bonds_angstrom": {"Si78–H284": 1.8, "C93–P283": 1.78, "C100–P283": 1.83, "C103–P283": 1.82, "Si109–H284": 1.75, "C134–P283": 1.78}, "largest_move_of_a_host_atom_angstrom": {"within 5 Å": 0.12, "beyond": 0.03}, "localised_orbitals": [{"eV": 0.29, "spin": "both", "filling": 1.0, "share_on_the_near_atoms": 0.68, "largest_shares": {"H284": 0.27, "C96": 0.06, "C66": 0.05, "C74": 0.05}}], "included_correction_for_periodic_images_eV": -0.01, "near_atoms_angstrom": {"C93": [0.58, -0.68, 0.36], "H284": [1.07, 1.09, -0.89], "P283": [-1.07, -1.09, 0.89], "Si78": [0.66, -0.54, -1.55], "Si109": [1.07, 1.13, 0.86], "C103": [-2.31, 0.1, 0.31], "C74": [-0.68, 0.61, -2.2], "C105": [-0.25, 2.39, 0.37], "Si90": [-0.17, 2.31, -1.52], "Si120": [-1.92, 1.87], "Si88": [-2.36, 0.13, -1.6], "C134": [-1.07, -1.08, 2.67], "C100": [-1.49, -2.77, 0.32], "C66": [2.39, -0.14, -2.22], "C96": [2.83, 1.61, 0.37], "Si81": [2.72, 1.59], "Si85": [-1.48, -2.81, -1.59], "C67": [1.5, 2.88, -2.19], "Si145": [-1.5, -2.86, 3.14]}}], "hydrogen's_vibrations_in_r²SCAN": {"charge": "0", "harmonic_modes_of_its_H_with_all_other_atoms_held_per_cm": [1387, 1421, 1485], "their_zero_point_energy_eV": {"H": 0.266, "D": 0.188}}, "higher_forms_with_the_passivant": {"charge +2": {"HSE06": [{"eV_higher": 0.1, "net_spin_moment_mu_B": 0, "new_bonds_angstrom": {"Si88–H284": 1.78, "C93–P283": 1.81, "C100–P283": 1.83, "C103–P283": 1.8, "C103–H284": 1.08, "C134–P283": 1.77}, "broken_bonds_angstrom": {"Si88–C103": 2.84}}], "r²SCAN": [{"eV_higher": 0.09, "net_spin_moment_mu_B": 0, "new_bonds_angstrom": {"Si88–H284": 1.76, "C93–P283": 1.81, "C100–P283": 1.83, "C103–P283": 1.8, "C103–H284": 1.08, "C134–P283": 1.77}, "broken_bonds_angstrom": {"Si88–C103": 2.83}}, {"eV_higher": 0.26, "net_spin_moment_mu_B": 0, "new_bonds_angstrom": {"C93–P283": 1.81, "C100–P283": 1.81, "C103–P283": 1.82, "C103–H284": 1.11, "Si120–H284": 1.69, "C134–P283": 1.78}, "broken_bonds_angstrom": {"C103–Si120": 2.46}}, {"eV_higher": 0.39, "net_spin_moment_mu_B": 0, "new_bonds_angstrom": {"C93–P283": 1.83, "C100–P283": 1.83, "C103–P283": 1.82, "C105–H284": 1.11, "Si109–H284": 1.76, "Si120–H284": 1.78, "C134–P283": 1.78}}]}, "charge +1": {"r²SCAN": [{"eV_higher": 0.05, "net_spin_moment_mu_B": 1, "new_bonds_angstrom": {"C93–H284": 1.1, "C100–P283": 1.79, "C103–P283": 1.76, "C134–P283": 1.74, "P283–H284": 1.7}}, {"eV_higher": 0.09, "net_spin_moment_mu_B": 1, "new_bonds_angstrom": {"C93–P283": 1.82, "C100–P283": 1.84, "C103–P283": 1.82, "C134–P283": 1.8}}, {"eV_higher": 0.79, "net_spin_moment_mu_B": 1, "new_bonds_angstrom": {"Si78–H284": 1.62, "C93–P283": 1.77, "C93–H284": 1.15, "C100–P283": 1.84, "C103–P283": 1.82, "C134–P283": 1.78}, "broken_bonds_angstrom": {"Si78–C93": 2.76}}]}, "charge 0": {"HSE06": [{"eV_higher": 0.07, "net_spin_moment_mu_B": 0, "new_bonds_angstrom": {"C93–P283": 1.82, "C100–P283": 1.97, "C103–P283": 1.82, "Si109–H284": 1.83, "Si120–H284": 1.82, "C134–P283": 1.78, "P283–H284": 1.63}}], "r²SCAN": [{"eV_higher": 0.04, "net_spin_moment_mu_B": 0, "new_bonds_angstrom": {"Si88–H284": 1.8, "C93–P283": 1.82, "C100–P283": 1.83, "C103–P283": 1.78, "Si120–H284": 1.75, "C134–P283": 1.79}}, {"eV_higher": 0.78, "net_spin_moment_mu_B": 0, "new_bonds_angstrom": {"C93–P283": 1.8, "C100–P283": 1.82, "C103–H284": 1.08, "C134–P283": 1.77}}, {"eV_higher": 1.93, "net_spin_moment_mu_B": 0, "new_bonds_angstrom": {"C93–P283": 1.81, "C100–P283": 1.8, "C103–P283": 1.79, "C103–H284": 1.09, "C134–P283": 1.79}, "broken_bonds_angstrom": {"C103–Si120": 2.96}}]}}, "run_times": ["r²SCAN relaxation in our DFT code, 19 runs (282 to 283 atoms): 48 to 201 s each on 16 vCPUs (AMD EPYC).", "search of the defect's forms with the learned potential PET-MAD, 6 runs (282 to 283 atoms): 333 to 1,099 s each on 16 vCPUs (AMD EPYC, Intel Xeon).", "r²SCAN single point with a search for lower states in our DFT code, 4 runs (282 to 283 atoms): 88 to 113 s each on 16 vCPUs (AMD EPYC).", "r²SCAN rough single points on the proposed forms in our DFT code, 20 runs (282 to 283 atoms): 18 to 132 s each on 16 vCPUs (AMD EPYC, AMD EPYC 9755, Intel Xeon 6975P-C).", "r²SCAN relaxation in our DFT code, 34 runs (282 to 283 atoms): 10 to 28 s each on one H100.", "relaxations with a learned potential, and not DFT, 15 runs (282 to 283 atoms): 5 to 18 s each on one shared H100.", "r²SCAN single point with a search for lower states in our DFT code, 5 runs (282 to 283 atoms): 11 to 16 s each on one H100.", "HSE06 relaxation in our DFT code, 6 runs (282 to 283 atoms): 197 to 437 s each on 16 vCPUs (AMD EPYC).", "HSE06 single point with a search for lower states in our DFT code, 4 runs (282 to 283 atoms): 28 to 41 s each on one H200.", "HSE06 relaxation in our DFT code, 10 runs (282 to 283 atoms): 15 to 44 s each on one H100.", "HSE06 single point with a search for lower states in our DFT code, 4 runs (282 to 283 atoms): 31 to 34 s each on one H100.", "HISS single point with a search for lower states in our DFT code, 4 runs (282 to 283 atoms): 46 to 77 s each on one H100.", "HISS single point with a search for lower states in our DFT code (282 atoms): 53 s on one H200.", "TASK single point with a search for lower states in our DFT code, 4 runs (282 to 283 atoms): 11 to 15 s each on one H100.", "TASK single point with a search for lower states in our DFT code (282 atoms): 84 s on 16 vCPUs (AMD EPYC).", "r²SCAN displacements of hydrogen in our DFT code (283 atoms): 210 s on 16 vCPUs (AMD EPYC 9755)."]}